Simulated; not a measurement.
{"material": "amorphous Ge₅Te₇₅Se₂₀", "nominal_atomic_percent": {"Ge": 5.0, "Se": 20.0, "Te": 75.0}, "how_its_cells_were_made": "A learned potential (a NEP) cooled 6 melts of about 100 atoms (starting temperature 1200 K) at 0.7 K/ps, under 0.3 GPa, and another, PET-MAD, annealed them. VASP, in r²SCAN+rVV10 without spin, then relaxed each glass's atoms and volume at 0 K. The melts were cooled under a load, which was chosen to bring six trial glasses near their measured densities. So fast a quench leaves more disorder than a real glass has, and the composition may really crystallise or unmix.", "cell": "Number 2 of 6. One cell's values scatter about the glass's.", "atoms_in_the_cell": {"Ge": 5, "Se": 20, "Te": 75}, "structure": {"method": "A learned potential's quench, last relaxed in r²SCAN+rVV10 by our DFT code.", "cubic_cell_side_angstrom": 15.165, "positions_angstrom": {"Ge": [[10.16, 11.7, 0.35], [10.89, 5.41, 5.54], [0.78, 12.07, 1.3], [11.07, 8.41, 14.71], [7.32, 13.27, 14.8]], "Se": [[7.57, 8.3, 1.79], [10.73, 12.32, 6.5], [6.59, 1.56, 7.2], [12.89, 6.93, 14.83], [10.94, 0.83, 7.27], [10.1, 8.34, 6.94], [9.23, 4.81, 7.13], [9.95, 6.09, 3.45], [14.82, 9.94, 1.41], [1.1, 14.84, 11.59], [7.68, 7.32, 9.47], [9.09, 7.14, 14.27], [12.05, 12.28, 14.29], [14.26, 13.76, 1.24], [6.09, 10.52, 11.35], [10.7, 9.69, 1.56], [12.26, 3.52, 5.2], [8.32, 11.21, 14.09], [1.83, 8.39, 14.83], [12.16, 7.25, 6.37]], "Te": [[7.89, 3.13, 3.85], [8.42, 9.3, 11.03], [0.4, 4.44, 10.64], [7.62, 12.37, 3.78], [4.77, 1.21, 13.82], [6.48, 0.85, 4.52], [9.94, 5.72, 12.29], [14.73, 9.32, 13.75], [6.99, 2.07, 9.98], [7.74, 3.54, 13.0], [2.46, 3.02, 14.52], [1.21, 11.05, 5.64], [14.44, 4.84, 4.78], [2.48, 13.76, 6.95], [2.59, 1.83, 6.86], [1.23, 1.03, 2.55], [2.78, 2.96, 3.74], [13.7, 12.91, 8.58], [5.16, 12.91, 1.05], [4.32, 2.07, 10.76], [5.74, 4.79, 4.61], [6.77, 13.71, 8.98], [4.93, 13.1, 5.48], [15.01, 9.09, 4.21], [1.86, 8.48, 9.97], [11.66, 10.06, 12.68], [12.85, 12.86, 3.2], [1.65, 6.95, 3.85], [12.41, 0.2, 4.19], [12.82, 1.46, 11.87], [4.68, 13.83, 10.89], [4.05, 4.04, 1.35], [2.43, 4.54, 7.55], [9.8, 13.33, 10.45], [1.12, 1.28, 9.49], [15.09, 0.95, 13.48], [2.31, 12.36, 14.36], [8.03, 7.76, 4.26], [7.69, 3.5, 0.77], [9.47, 10.18, 5.17], [5.84, 4.03, 7.31], [14.15, 2.39, 1.44], [15.0, 7.25, 11.26], [5.11, 9.4, 4.82], [12.98, 4.25, 11.86], [5.28, 0.47, 1.4], [10.72, 0.45, 14.78], [2.78, 12.48, 9.34], [0.36, 11.75, 12.5], [5.4, 7.87, 8.59], [0.16, 4.77, 0.81], [10.22, 1.74, 9.48], [2.42, 12.47, 3.28], [13.45, 6.29, 2.33], [5.47, 9.53, 13.61], [13.67, 0.81, 8.15], [5.66, 5.37, 13.13], [5.27, 7.25, 1.45], [3.4, 7.78, 12.92], [9.77, 11.09, 8.82], [14.81, 0.79, 5.49], [7.2, 14.93, 12.81], [12.57, 13.19, 11.09], [10.38, 2.83, 0.94], [11.24, 7.76, 10.74], [8.9, 14.02, 5.63], [3.54, 7.22, 5.88], [13.09, 10.03, 8.66], [0.23, 8.93, 7.61], [4.31, 4.91, 10.74], [9.25, 13.98, 1.5], [14.83, 4.93, 7.81], [10.87, 4.46, 9.13], [3.9, 9.61, 2.37], [5.94, 11.52, 7.5]]}}, "density": {"method": "The volume that VASP's r²SCAN+rVV10 gave after the learned potential's quench.", "known_error": "It was about 4% under the measured density in 32 chalcogenide glasses and films.", "g_per_cm3": 5.48}, "thermal_conductivity": {"method": "Calculated by the harmonic theory of Allen and Feldman, in r²SCAN+rVV10 without spin, by our plane-wave PAW DFT code. That relaxed the cell's atoms again at its volume, to 0.003 eV/Å, and found its force constants by perturbation theory, at 300 eV and Γ. They were interpolated to 4×4×4 wavevectors. The long-ranged forces of the Born charges are left out in this cell, where the filled and empty levels at that k-point, which may be a defect's, lie within 0.5 eV, and the levels there are smeared by 0.05 eV. A mode's diffusivity sums its couplings to the others by the heat flux, and we gave that sum's delta function a Gaussian's standard deviation of 0.27 meV, which is four spacings of the lower half of the modes. The modes have Bose–Einstein statistics, and the structure is frozen at every temperature. Anharmonicity, the long free paths of sound waves, any electrons' heat and a film's interfaces are left out.", "known_error": "It usually reads low, and it failed its check on changes. For about 35 chalcogenide glasses and films at room temperature, it gave a median of about 0.75 of the measured value, and 0.6 to 1.15 for eight in ten. Most bulk selenides read about 0.7, as did Ge₂Sb₂Te₅, the best-measured film, while one laboratory's films and two Te-rich glasses mostly read high. It followed the changes among bulk Ge–Ga–Se glasses, but among like tellurides it did worse than assuming none. Other temperatures are unchecked, and many such glasses soften or crystallise below 600 K.", "cautions": ["Some of these results are doubtful; see the notes after them."], "at_300_k_w_per_m_k": 0.14, "along_x_y_and_z_at_300_k_w_per_m_k": [0.129, 0.138, 0.154], "by_temperature_w_per_m_k": {"100 K": 0.133, "150 K": 0.137, "200 K": 0.139, "250 K": 0.14, "300 K": 0.14, "400 K": 0.141, "500 K": 0.141, "600 K": 0.141}, "notes_on_the_results": {"cautions": ["In this cell, some interpolated modes away from Γ are imaginary, and are left out."]}}, "run_times": ["r²SCAN+rVV10 relaxation, perturbation theory and Allen–Feldman sums in our DFT code (100 atoms): 3,129 s on 16 vCPUs (AMD EPYC)."]}